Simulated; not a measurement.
{"material": "amorphous Ga₀.₈B₀.₂O₁.₀₉N₀.₂₇ on 4H-SiC", "family": "amorphous insulators on GaN and silicon carbide", "design": {"channel": "4H-SiC", "host": "Ga", "guest": "B", "share": 0.2, "nitrogen": 0.2}, "what": "one cell of amorphous Ga₀.₈B₀.₂O₁.₀₉N₀.₂₇", "formula": "Ga44B11N15O60", "method": "Quenched from the melt with the learned potential PET-MAD, which also gave the vibrations, and relaxed with its cell in r²SCAN (our DFT code). The gap with vibrations is from one snapshot, so its difference from the gap at rest is noisy. A gap is at Γ. It passes over one filled level for every 20 anions, and up to as many empty ones that are spread over fewer than ten atoms. The optical permittivity is from r²SCAN in VASP.", "check_against_measurements": {"summary": "Barriers for holes were compared with 18 photoemission values from three groups, mostly of simple oxides on GaN. A change of insulator within one group's values was 0.63 eV off, against 1.03 eV for predicting no change, but among the metal oxides alone it was hardly better than predicting no change. Barriers for electrons failed the same check (1.6 eV off, no better than no change), and oxynitrides, the interface's own dipole and the other properties are unchecked.", "properties": {"barrier for holes": {"bar": "missed, with an error in a change of 0.63 eV, where 0.5 was allowed and predicting no change gives 1.03", "least_change_taken_as_resolved": "0.65 eV"}}, "failed": {"barrier for electrons": "an error in a change of 1.63 eV, against a bar of 0.50 and 1.60 for predicting no change"}}, "known_limit": "Against 12 measured cases on GaN and SiC, ten of this method's conduction edges were within about 0.8 eV, as often high as low. MgO's was about 3 eV too low, and that of an oxide of Al and Ti 1.5 eV too high. So a change in the barrier for electrons between insulators was no better than predicting none.", "caveats": ["By our own rule, a cell is partly crystallised if its cations' strongest Bragg peak is over half a perfect crystal's. Glassy ones have 0.15 to 0.4 of it, and some lie between.", "The hybrid's gaps of these glasses can miss those of real films by about 2 eV either way. Silica's is 9.9 eV against a measured 8.9 (Afanas'ev and Stesmans, 2000), and MgO's barriers on GaN are 2.3 eV for holes and 0.1 for electrons, against a measured 1.2 and 2.8 (Supardan and colleagues, 2019)."], "quench_ps": 15.6, "partly_crystallised": false, "density_g_cm3": 4.474, "optical_permittivity_zz": 3.436, "gap_ev": {"r2scan": 2.456, "hse06": 3.551, "dielectric_dependent_pbe0": 4.705, "dielectric_dependent_pbe0_with_vibrations": 4.438}, "cations": {"B": {"anions_around": 3.0, "median_bond_angstrom": 1.386}, "Ga": {"anions_around": 4.205, "median_bond_angstrom": 1.894}}, "largest_force_left_ev_angstrom": 0.04, "structure_from_learned_potential": {"lattice_angstrom": [[11.761, 0.0, 0.0], [0.0, 11.761, 0.0], [0.0, 0.0, 11.761]], "sites_fractional": [["Ga", 0.4898, 0.1208, 0.3951], ["Ga", 0.7472, 0.5054, 0.5045], ["Ga", 0.6708, 0.5009, 0.7783], ["O", 0.819, 0.4056, 0.1621], ["O", 0.1387, 0.0741, 0.6741], ["Ga", 0.3108, 0.5658, 0.398], ["B", 0.7643, 0.3437, 0.9456], ["O", 0.6, 0.807, 0.3831], ["Ga", 0.0898, 0.1641, 0.022], ["Ga", 0.9377, 0.5828, 0.6781], ["O", 0.3358, 0.9385, 0.6032], ["Ga", 0.1878, 0.9021, 0.0556], ["O", 0.631, 0.0499, 0.8366], ["O", 0.1618, 0.6559, 0.0817], ["Ga", 0.4505, 0.9594, 0.1252], ["O", 0.5918, 0.8915, 0.1484], ["Ga", 0.9088, 0.7983, 0.8394], ["O", 0.7267, 0.8571, 0.5721], ["N", 0.8557, 0.7272, 0.7039], ["O", 0.1445, 0.8716, 0.2395], ["O", 0.5153, 0.7825, 0.6211], ["N", 0.3768, 0.5135, 0.6842], ["Ga", 0.5391, 0.3657, 0.9568], ["Ga", 0.8653, 0.3343, 0.6221], ["Ga", 0.7395, 0.5369, 0.2076], ["N", 0.093, 0.5893, 0.7142], ["O", 0.8895, 0.8705, 0.2032], ["Ga", 0.883, 0.8613, 0.6097], ["O", 0.0144, 0.0999, 0.8979], ["Ga", 0.6285, 0.1153, 0.9765], ["N", 0.0217, 0.3092, 0.5528], ["O", 0.2082, 0.3349, 0.652], ["Ga", 0.228, 0.2809, 0.8117], ["O", 0.729, 0.0746, 0.0849], ["O", 0.6429, 0.6582, 0.817], ["O", 0.9563, 0.8551, 0.4766], ["Ga", 0.1822, 0.3049, 0.2007], ["O", 0.734, 0.4516, 0.9177], ["N", 0.3583, 0.8696, 0.4051], ["O", 0.1332, 0.7785, 0.5444], ["O", 0.4291, 0.2637, 0.3629], ["O", 0.4563, 0.9502, 0.8019], ["B", 0.4481, 0.3743, 0.3923], ["Ga", 0.1367, 0.5695, 0.2067], ["O", 0.8689, 0.2962, 0.9408], ["O", 0.6276, 0.8481, 0.8129], ["Ga", 0.2611, 0.1731, 0.3689], ["Ga", 0.4224, 0.1926, 0.1388], ["Ga", 0.9266, 0.2106, 0.828], ["Ga", 0.6499, 0.0433, 0.2099], ["B", 0.8589, 0.9558, 0.2696], ["B", 0.0636, 0.7115, 0.0584], ["Ga", 0.0917, 0.4104, 0.4406], ["O", 0.4915, 0.6612, 0.1991], ["O", 0.1189, 0.0965, 0.3841], ["Ga", 0.4706, 0.7756, 0.4685], ["O", 0.8185, 0.8178, 0.955], ["Ga", 0.2806, 0.8118, 0.2761], ["O", 0.5066, 0.4047, 0.4837], ["O", 0.2773, 0.7628, 0.7667], ["B", 0.5928, 0.7481, 0.8717], ["O", 0.6241, 0.0845, 0.4673], ["O", 0.9071, 0.5404, 0.5238], ["Ga", 0.4637, 0.4942, 0.174], ["B", 0.0937, 0.306, 0.6543], ["O", 0.431, 0.6272, 0.4695], ["O", 0.0408, 0.7037, 0.3788], ["N", 0.5242, 0.4299, 0.8171], ["B", 0.3397, 0.957, 0.485], ["B", 0.4104, 0.4559, 0.7835], ["O", 0.779, 0.5662, 0.3566], ["Ga", 0.6913, 0.3057, 0.1577], ["Ga", 0.937, 0.5938, 0.3779], ["N", 0.8394, 0.1996, 0.7], ["O", 0.3337, 0.1632, 0.7701], ["N", 0.434, 0.3451, 0.0807], ["O", 0.2054, 0.2579, 0.9677], ["O", 0.5142, 0.7521, 0.9525], ["Ga", 0.2207, 0.512, 0.657], ["O", 0.3852, 0.5563, 0.0451], ["Ga", 0.9467, 0.3538, 0.2319], ["O", 0.8361, 0.4609, 0.7135], ["Ga", 0.3033, 0.4192, 0.0123], ["Ga", 0.2856, 0.0912, 0.6344], ["N", 0.3353, 0.845, 0.1167], ["Ga", 0.4116, 0.7095, 0.0618], ["Ga", 0.3955, 0.8318, 0.7085], ["O", 0.0432, 0.8549, 0.7752], ["O", 0.119, 0.0393, 0.1083], ["Ga", 0.7554, 0.2128, 0.4185], ["O", 0.964, 0.6629, 0.0967], ["O", 0.7512, 0.3451, 0.5085], ["B", 0.5752, 0.9532, 0.8186], ["B", 0.8579, 0.1009, 0.635], ["O", 0.0616, 0.2873, 0.7658], ["Ga", 0.4946, 0.5303, 0.5805], ["N", 0.6648, 0.277, 0.9987], ["Ga", 0.6797, 0.7282, 0.6666], ["O", 0.2768, 0.1804, 0.2067], ["O", 0.2267, 0.9847, 0.9108], ["O", 0.7479, 0.968, 0.3135], ["O", 0.2034, 0.5082, 0.494], ["Ga", 0.9922, 0.1689, 0.4422], ["O", 0.613, 0.4462, 0.197], ["O", 0.9037, 0.2638, 0.3525], ["Ga", 0.1408, 0.7432, 0.6981], ["O", 0.8553, 0.1127, 0.5107], ["O", 0.3144, 0.4135, 0.8533], ["O", 0.9313, 0.0409, 0.2966], ["O", 0.1861, 0.312, 0.3594], ["N", 0.3428, 0.0849, 0.4742], ["Ga", 0.1032, 0.9986, 0.8053], ["O", 0.0675, 0.8146, 0.0041], ["O", 0.2057, 0.44, 0.135], ["N", 0.459, 0.0858, 0.0133], ["B", 0.046, 0.7799, 0.4687], ["O", 0.3948, 0.4544, 0.3171], ["O", 0.2535, 0.6513, 0.2852], ["Ga", 0.0754, 0.0055, 0.2571], ["O", 0.7298, 0.6847, 0.1613], ["Ga", 0.6766, 0.9339, 0.4503], ["O", 0.8869, 0.9997, 0.6811], ["N", 0.0292, 0.4804, 0.3001], ["Ga", 0.3661, 0.0571, 0.8868], ["O", 0.6824, 0.2098, 0.2796], ["N", 0.6487, 0.5696, 0.6126], ["Ga", 0.6076, 0.7617, 0.2294], ["Ga", 0.8503, 0.7698, 0.0953], ["N", 0.4911, 0.0767, 0.239], ["O", 0.0414, 0.2591, 0.1458]]}, "structure_after_r2scan": {"lattice_angstrom": [[11.829, -0.156, 0.286], [-0.156, 11.699, -0.076], [0.286, -0.076, 11.694]], "sites_fractional": [["Ga", 0.4882, 0.1231, 0.3925], ["Ga", 0.7448, 0.4971, 0.5017], ["Ga", 0.6669, 0.5048, 0.7718], ["O", 0.8231, 0.4052, 0.1649], ["O", 0.1421, 0.0741, 0.6845], ["Ga", 0.3111, 0.5642, 0.3966], ["B", 0.7601, 0.3498, 0.9452], ["O", 0.5997, 0.8095, 0.3788], ["Ga", 0.0904, 0.1548, 0.0292], ["Ga", 0.9351, 0.5831, 0.6733], ["O", 0.3406, 0.9388, 0.6037], ["Ga", 0.1908, 0.898, 0.0594], ["O", 0.6297, 0.0561, 0.8276], ["O", 0.1548, 0.6488, 0.0841], ["Ga", 0.451, 0.9608, 0.1238], ["O", 0.5894, 0.8944, 0.1471], ["Ga", 0.898, 0.8038, 0.8259], ["O", 0.7318, 0.8567, 0.5581], ["N", 0.8554, 0.7307, 0.6895], ["O", 0.1452, 0.8668, 0.2517], ["O", 0.5169, 0.7843, 0.6169], ["N", 0.3765, 0.5065, 0.6811], ["Ga", 0.5493, 0.3733, 0.9537], ["Ga", 0.8586, 0.3311, 0.632], ["Ga", 0.7464, 0.5405, 0.2057], ["N", 0.088, 0.5867, 0.7117], ["O", 0.8919, 0.8804, 0.1958], ["Ga", 0.884, 0.8659, 0.5958], ["O", 0.0093, 0.0964, 0.9079], ["Ga", 0.6296, 0.1158, 0.9715], ["N", 0.0168, 0.3076, 0.5613], ["O", 0.2052, 0.3315, 0.6515], ["Ga", 0.2255, 0.2762, 0.8115], ["O", 0.7305, 0.0721, 0.0728], ["O", 0.6455, 0.6628, 0.8125], ["O", 0.9753, 0.8697, 0.47], ["Ga", 0.1815, 0.2983, 0.2044], ["O", 0.7152, 0.4546, 0.9223], ["N", 0.3605, 0.868, 0.4033], ["O", 0.1364, 0.7831, 0.5466], ["O", 0.4271, 0.2664, 0.373], ["O", 0.4572, 0.9501, 0.7999], ["B", 0.4546, 0.379, 0.3879], ["Ga", 0.1429, 0.5616, 0.2089], ["O", 0.8673, 0.316, 0.9341], ["O", 0.6301, 0.8535, 0.8045], ["Ga", 0.2602, 0.1762, 0.3747], ["Ga", 0.4247, 0.195, 0.1357], ["Ga", 0.926, 0.2078, 0.8378], ["Ga", 0.6514, 0.0467, 0.2037], ["B", 0.8595, 0.9641, 0.2657], ["B", 0.0596, 0.7059, 0.064], ["Ga", 0.0873, 0.4097, 0.4459], ["O", 0.4896, 0.6633, 0.1964], ["O", 0.1169, 0.0976, 0.3927], ["Ga", 0.4688, 0.7768, 0.4668], ["O", 0.8164, 0.8171, 0.952], ["Ga", 0.2807, 0.8096, 0.2777], ["O", 0.5254, 0.4172, 0.4658], ["O", 0.276, 0.7557, 0.7621], ["B", 0.5949, 0.7537, 0.8665], ["O", 0.6189, 0.0865, 0.4662], ["O", 0.9048, 0.5309, 0.5226], ["Ga", 0.4675, 0.4964, 0.1699], ["B", 0.0901, 0.3026, 0.6588], ["O", 0.4267, 0.6281, 0.4708], ["O", 0.0441, 0.6991, 0.3876], ["N", 0.5219, 0.4292, 0.8122], ["B", 0.3398, 0.9555, 0.4844], ["B", 0.4094, 0.4515, 0.7802], ["O", 0.7833, 0.5635, 0.3557], ["Ga", 0.6905, 0.3094, 0.1586], ["Ga", 0.9392, 0.5897, 0.3781], ["N", 0.8384, 0.1956, 0.713], ["O", 0.3372, 0.164, 0.7691], ["N", 0.4382, 0.3481, 0.0787], ["O", 0.2078, 0.2468, 0.9682], ["O", 0.515, 0.7591, 0.9497], ["Ga", 0.22, 0.5095, 0.6582], ["O", 0.3882, 0.5565, 0.043], ["Ga", 0.9447, 0.351, 0.2354], ["O", 0.8262, 0.4642, 0.7178], ["Ga", 0.3103, 0.4156, 0.0122], ["Ga", 0.2878, 0.0904, 0.6357], ["N", 0.3348, 0.8444, 0.1167], ["Ga", 0.4125, 0.7099, 0.0617], ["Ga", 0.3952, 0.8321, 0.7072], ["O", 0.044, 0.8527, 0.7815], ["O", 0.1229, 0.034, 0.1168], ["Ga", 0.7496, 0.2091, 0.4229], ["O", 0.9555, 0.6598, 0.0988], ["O", 0.7468, 0.3378, 0.5205], ["B", 0.5752, 0.9567, 0.8114], ["B", 0.8527, 0.0974, 0.6441], ["O", 0.0601, 0.2838, 0.7731], ["Ga", 0.4958, 0.5331, 0.5751], ["N", 0.6645, 0.2757, 0.9999], ["Ga", 0.6815, 0.7292, 0.6565], ["O", 0.2801, 0.18, 0.2107], ["O", 0.2276, 0.9824, 0.9128], ["O", 0.7469, 0.9773, 0.3071], ["O", 0.2016, 0.5077, 0.4958], ["Ga", 0.985, 0.1664, 0.445], ["O", 0.6162, 0.4517, 0.1932], ["O", 0.8995, 0.2628, 0.3598], ["Ga", 0.1392, 0.7414, 0.6989], ["O", 0.8476, 0.109, 0.5194], ["O", 0.3124, 0.4099, 0.8533], ["O", 0.9344, 0.0442, 0.3024], ["O", 0.1844, 0.3125, 0.3626], ["N", 0.3395, 0.0833, 0.4729], ["Ga", 0.1039, 0.9961, 0.8147], ["O", 0.0694, 0.8112, 0.0143], ["O", 0.2092, 0.4329, 0.1358], ["N", 0.4595, 0.0854, 0.0108], ["B", 0.0542, 0.7843, 0.4695], ["O", 0.3966, 0.4532, 0.3153], ["O", 0.2569, 0.6472, 0.2841], ["Ga", 0.0781, 0.9998, 0.269], ["O", 0.7311, 0.6884, 0.1624], ["Ga", 0.6745, 0.9369, 0.4458], ["O", 0.8816, 0.9949, 0.6858], ["N", 0.0312, 0.4753, 0.3033], ["Ga", 0.3669, 0.0601, 0.8864], ["O", 0.6844, 0.2123, 0.28], ["N", 0.648, 0.5716, 0.6077], ["Ga", 0.6064, 0.7642, 0.2242], ["Ga", 0.8538, 0.7743, 0.0906], ["N", 0.4933, 0.0825, 0.235], ["O", 0.0412, 0.2538, 0.1511]]}, "run_times": ["r²SCAN and HSE06 on the channel's crystal in our DFT code (8 atoms): 8 s on 16 vCPUs (Intel Xeon).", "melt, quench and vibrations of the glass with PET-MAD, 6 runs (130 atoms): 2,756 to 4,116 s each on 4 vCPUs (AMD EPYC).", "r²SCAN relaxation of the glass in our DFT code, 6 runs (130 atoms): 317 to 562 s each on 16 vCPUs (Intel Xeon).", "levels of the glass in our DFT code, once with HSE06 and twice with dielectric-dependent PBE0, 6 runs (130 atoms): 560 to 943 s each on 16 vCPUs (Intel Xeon).", "melt and quench of the insulator on the channel with PET-MAD, 10 runs (297 atoms): 691 to 2,737 s each on 16 vCPUs (AMD EPYC, Intel Xeon).", "r²SCAN relaxation of the stack in our DFT code, 10 runs (393 atoms): 170 to 499 s each on 16 vCPUs (Intel Xeon)."]}